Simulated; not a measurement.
{"formula": "Na6MgS4", "space_group": "P6_3mc", "property": "point defect", "of": {"defect": "interstitial Na"}, "method": {"name": "DD-RSH-CAM supercell at one k-point, with the atoms held where r²SCAN left them after a search in PBEsol, and corrected for its size", "program": "VASP 6.6.1, with our DFT code for the band gap and the permittivities, and pydefect 0.10.1 for the correction"}, "notes": ["Charges from +1 to −1 were calculated, in a supercell of 66 atoms whose images lie 11.4 Å apart. There, at one mean-value k-point, away from Γ, VASP relaxed six defect structures with PBEsol, and then, with r²SCAN, the best at each charge that the defect held. A relaxation stops, often at its first step in the second functional, once it is predicted to gain under 4 meV more in the first or 8 meV in the second, and that gain is counted. One that runs out of steps may have up to 50 meV left. The size correction (after Kumagai and Oba) uses a static permittivity of 7.9.", "Only its likeliest places were calculated, so a lower one may have been missed. Only the nearest neighbours are listed, so longer bonds may be left out.", "A shallow level's depth isn't the hybrid's own, since the model takes its mass and permittivity from the study in r²SCAN.", "The remaining notes are on the crystal's structure and ground state.", "The gap in r²SCAN is typically 20 to 30% too narrow, by our tests."], "caution": "Some of these results are doubtful; see the notes after them.", "values": {"host_band_gap_eV": 4.86, "stable_charges": [1, 0], "transition_levels": [{"charges": "+1/0", "above_valence_band_eV": 4.79, "below_conduction_band_eV": 0.07, "kind": "shallow donor"}]}, "structure": {"cell": {"a": 9.001, "c": 6.933}, "sites": [["Na", "6c", 0.146, 0.854, 0], ["Na", "6c", 0.467, 0.533, 0.3301], ["Mg", "2b", "1/3", "2/3", 0.713], ["S", "2b", "1/3", "2/3", 0.0632], ["S", "6c", 0.1856, 0.8144, 0.6041]], "relaxed_in": "r²SCAN", "starting_structure": "a guess, made by putting other elements into another crystal's structure, and relaxing or resizing it with learned potentials"}, "ground_state": {"method": "r²SCAN", "program": "our DFT code", "energy_above_hull_meV_per_atom": 0, "magnetic_order": "none"}, "notes_on_the_results": {"notes": ["VASP then ran DD-RSH-CAM on two of the defect's structures and on the perfect cell, with the atoms held. Those are the states that were stable in r²SCAN or might become so, and the hybrid hasn't tested any other charge. The valence-band top is the perfect cell's highest level, moved by r²SCAN's step from its k-point to the true top, and the gap of 4.9 eV is DD-RSH-CAM's by our DFT code. DD-RSH-CAM's share of exact exchange falls from 100% at short range to 30% at long range, which is the inverse of the crystal's electronic permittivity, and is half way between at 0.4 Å.", "As the Fermi level rises through the gap, the defect's charge goes from +1 to 0. (+1/0) is shallow: no deeper state of its electron was found, and a hydrogen-like model with a calculated band mass of 0.32 free-electron masses binds it by roughly 0.069 eV. No negative state was found to be stable in the gap.", "Counting from the valence-band top, the study from r²SCAN's energies, in HSE06's gap of 3.6 eV, has (+1/0) shallow, about 0.069 eV from the conduction-band bottom by a hydrogen-like model.", "At a charge of +1, it has 6 S at 2.99 to 3.49 Å and 6 Na at 3.10 to 3.21 Å.", "In DD-RSH-CAM some of the charge is in a band at a charge of 0, so that state is left out.", "These further numbers aren't settled. A state at a charge of 0 isn't counted, since some of the charge is in a band. If it is counted, then by DD-RSH-CAM's own states, at +1 and 0, (+1/0) lies 0.15 eV below the conduction-band bottom. The energy of so spread an electron depends on the cell. At its one k-point, the perfect crystal's lowest empty level lies 0.65 eV above the conduction-band bottom, and the electron gains up to 0.46 eV by exchange with itself."], "on_the_method": {"known_error": "This sort of defect wasn't checked systematically, but donors' levels deeper than 0.1 eV were 0.4 eV from measured ones on average, and anion vacancies' 0.2 eV."}}, "run_times": {"this_property": ["Our DFT code, r²SCAN DFPT permittivity and Born charges with their ground state (22 atoms, 36 k-points, further k-points of its own for the field's response): 34 s on 16 vCPUs (Intel Xeon).", "Our DFT code, RPA@r²SCAN dielectric matrix at one q-point with its ground state (22 atoms, 2 k-points, 2,029 empty bands, 150 eV screening cutoff): 2.2 min on 16 vCPUs (Intel Xeon).", "Our DFT code, DD-RSH-CAM single point (22 atoms, 12 k-points): 49 s on 16 vCPUs (Intel Xeon).", "Our DFT code, r²SCAN single point (22 atoms, 36 k-points): 21 s on 4 vCPUs (Intel Xeon).", "Our DFT code, HSE06 single point (22 atoms, 12 k-points): 41 s on 16 vCPUs (Intel Xeon).", "Our DFT code, r²SCAN single point with band energies (22 atoms, 80 k-points, bands at 4 k-points): 26 s on 4 vCPUs (Intel Xeon).", "Our DFT code, r²SCAN DFPT Γ-point phonons, permittivity and Born charges with their ground state (22 atoms, 36 k-points, further k-points of its own for the field's response): 86 s on 16 vCPUs (Intel Xeon).", "pydefect, finite-size charge corrections, 7 runs: 2 to 3 s each on 4 vCPUs, summing to 20 s.", "Its runs, timed or not, include those on the perfect crystal, and the semilocal search for the defect's structures."]}}